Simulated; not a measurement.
{"formula": "SrGa4", "space_group": "I4/mmm", "property": "electron–phonon coupling and superconductivity", "method": {"name": "Harmonic phonons and their coupling to the electrons by linear response in r²SCAN, without spin–orbit coupling, and then the isotropic Eliashberg equations, with an assumed μ* of 0.13, the conventional value (arXiv:cond-mat/9604124), which we take at the phonons' root mean square energy", "program": "dft", "known_error": "In our tests on 39 superconductors it gave 0.3 to 5.5 times the measured transition temperature, and typically 1.3 times, on 20 its λ was typically 1.5 times the value inferred from experiment, and a few metals that hardly superconduct, or don't, got transitions of up to 12 K."}, "notes": ["The mesh of phonons stands for a supercell 13 Å wide. The electrons' smearing of 0.4 eV, with which the phonons were calculated, can hide a weak charge-density wave. For the sums over the Fermi surface, the phonons and their coupling were interpolated onto a much denser mesh.", "A transition temperature of zero means that none was found down to 0.1 K."], "caution": "Some of these results are doubtful; see the notes after them.", "structure": {"cell": {"a": 4.432, "c": 10.676}, "sites": [["Sr", "2a", 0, 0, 0], ["Ga", "4d", 0, 0.5, 0.25], ["Ga", "4e", 0, 0, 0.3823]], "relaxed_in": "r²SCAN", "starting_structure": "a measured one from the Crystallography Open Database"}, "values": {"electron_phonon_coupling_lambda": 0.34, "lambda_by_the_element_that_moves": {"Sr": 0.05, "Ga": 0.28}, "three_lowest_branches_share_of_lambda_percent": 38, "most_strongly_coupled_share_of_the_zone_that_gives_half_of_lambda_percent": 24, "superconducting_temperature_K": 0.0, "superconducting_temperature_at_other_mu_star_K": {"0.10": 0.14, "0.16": 0}, "superconducting_temperature_anisotropic_K": 0.0, "sommerfeld_coefficient_with_phonon_enhancement_mJ_per_K2_per_mol_of_formula_units": 2.7, "states_of_both_spins_at_fermi_level_per_eV_per_atom": 0.17, "plasma_energy_eV": 4.8, "root_mean_square_fermi_speed_1e6_m_per_s": 1.03, "coupling_weighted_logarithmic_mean_phonon_energy_meV": 11, "coupling_weighted_root_mean_square_phonon_energy_meV": 15, "lambda_times_mean_square_phonon_energy_meV2": 75, "phonon_energy_below_which_half_of_lambda_lies_meV": 12, "highest_phonon_energy_meV": 29}, "ground_state": {"method": "r²SCAN", "program": "dft", "energy_above_hull_meV_per_atom": 0, "magnetic_order": "none"}, "notes_on_the_results": {"notes": ["The density of states is averaged over much less than 0.1 eV, and a mean over that range differs from it.", "With an eighth of the points on the mesh for the Fermi surface, λ comes out within 1%. The density of states on the mesh for the Fermi surface is 6% above the converged one, so λ is probably about as much too high. The figure that is given for the states at the Fermi level is the converged one, and not the mesh's. The phonons' own mesh wasn't refined. At q = (0.5, 0, 0.5) in the reciprocal axes of the cell that is given, where a distortion would double the primitive cell, the phonons are merely interpolated, so an instability there could be missed."]}, "run_times": {"this_property": ["r²SCAN single point, 2 runs (5 atoms): 6 s (75 k-points) and 9 s (864 k-points) on 4 vCPUs (AMD EPYC).", "r²SCAN relaxation (5 atoms, 400 k-points, 5 steps): 15 s on 4 vCPUs (AMD EPYC).", "r²SCAN DFPT electron–phonon coupling with its ground state, Boltzmann resistivity and Eliashberg equations (5 atoms, 432 k-points, 16-point q-mesh, 8,192-point fine k- and q-mesh): 43 min on 16 vCPUs (AMD EPYC).", "Together these used 12 vCPU-hours."]}}